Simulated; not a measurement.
{"formula": "Sc2MgZr5", "space_group": "Amm2", "property": "magnetic ground state among collinear orders", "method": {"name": "r²SCAN", "program": "dft", "known_error": "On metals with no moment on V to Ni or in an f shell in our tests, it told rightly whether a magnet has a net moment or is an antiferromagnet in 4 of 7, gave moments to 7 of 18 that have no magnetic order, and made weak magnets' moments several times too large. Its competing phases and elements may have used any of our builds. Put on one zero, their energies agreed within 0.13 meV per atom in nine of ten, but about one magnetic run in fifty ended in another state."}, "notes": ["The moments are spins alone, and a site's is that within a sphere whose radius is about 0.4 of its atom's shortest bond.", "A label such as Sc1 counts that element's sites, in the structure's order."], "caution": "Some of these results are doubtful; see the notes after them.", "values": {"magnetic_order": "ferromagnetic", "kind_of_order_is_decided_in_this_method": false, "net_moment_μB_per_formula_unit": 1.01, "magnetisation_T": 0.063, "site_moments_μB": {"Sc1": 0.07, "Sc2": 0.1, "Zr1": -0.06, "Zr2": 0.07, "Zr3": 0.2}, "spin_polarisation_at_fermi_level_percent": -16, "list_of_orders": [{"order": "parallel spins", "energy_meV_per_magnetic_atom": 0}, {"order": "spins opposed in none of the Zr3–Zr3 pairs at 3.24 Å and all at 5.14 Å", "energy_meV_per_magnetic_atom": 2.7}, {"order": "spins opposed in half of the Zr3–Zr3 pairs at 3.24 Å and all at 5.14 Å", "energy_meV_per_magnetic_atom": 5.0}, {"order": "no moments", "energy_meV_per_magnetic_atom": 8.2}]}, "structure": {"cell": {"a": 5.137, "b": 6.471, "c": 11.29}, "sites": [["Sc", "2a", 0, 0, 0], ["Sc", "2b", 0.5, 0, 0.3347], ["Mg", "2a", 0, 0, 0.4995], ["Zr", "2b", 0.5, 0, 0.8339], ["Zr", "4d", 0, 0.2434, 0.7529], ["Zr", "4e", 0.5, 0.2495, 0.0869]], "relaxed_in": "r²SCAN", "starting_structure": "a calculated one from the Open Quantum Materials Database"}, "ground_state": {"method": "r²SCAN", "program": "dft", "energy_above_hull_meV_per_atom": 83}, "notes_on_the_results": {"notes": ["By their coarse meshes of k-points, the list's energies can be several meV off.", "The polarisation is averaged over about 0.1 eV, and is negative since it favours the minority spin.", "The magnetic order is undecided, since the lowest states are too close to rank with confidence. One of them has opposed spins and no net moment, and the values are for another. DFT often gives a metal weak moments that the real one lacks, so this one's may not be real.", "No state is clearly lower than this one, of those found from 11 collinear starts. The list's distances and energies, per magnetic atom, are from rougher runs with fewer k-points, on the structure relaxed from parallel spins. With the two compared states relaxed and with the full k-points, the best other state lies 1.7 meV per magnetic atom higher. One rougher run, whose opposed spins are slight within the atomic spheres, ended 2.6 meV per magnetic atom above parallel spins, and isn't counted among the other states. The atoms that count as magnetic here are 2/5 of the Zr."]}}